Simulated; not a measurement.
{"formula": "Mn2PtSe6", "space_group": "C2/m", "property": "lattice thermal conductivity", "of": {"temperature_K": 600}, "method": {"name": "the phonons' Boltzmann equation with three-phonon, four-phonon and isotope scattering but none by spins, and wave-like tunnelling between branches, on forces from r²SCAN+rVV10", "program": "The DFT code, phono3py 4.13 and FourPhonon 1.3, with our own scripts for the force constants", "known_error": "In our test of r²SCAN+rVV10 near 300 K on 14 crystals of layers or chains, and none of molecules, it was typically a factor of 1.4 from the measured value, and mostly too high. None of those was a metal or a magnet, or held hydrogen."}, "notes": ["The crystal is taken as perfectly ordered, and any mixing of its elements on one kind of site, as in a solid solution, would usually lower the conductivity, and greatly if their masses differ widely.", "The conductivity is a mean over directions, for the perfect lattice as it is at 0 K, whether or not that survives to this temperature.", "The force constants were fitted to the forces in 78 randomly displaced supercells, without the long-range forces of Born charges, for which the crystal's gap in r²SCAN+rVV10 is too narrow.", "Across weak bonds the value is the least sure: in three layered crystals, other random supercells moved it by 11 to 24%, and the ratio of the best direction to the worst by up to 37%.", "The forces are those of the antiferromagnetic state that was calculated, at 0 K. Heat that the spins carry is left out, and so is their scattering of phonons. That scattering would lower the lattice's part, above all where the spins are disordered. In our test at 300 K, MnF₂, MnO and MnTe, and NiO and Fe₂O₃ with a U, came out at 0.7 to 1.4 times their measured conductivities, but Cr₂O₃ at 3.4 times.", "The strongest bonds set the cubic forces' share, which says little of a loosely held atom.", "The carriers' medians are weighted by the heat that each mode carries, and that of the free path needn't be the product of the other two. These medians follow whichever modes still carry the heat, so more scattering can raise them.", "The carriers' speed along a direction is only its part that way, and the figures that name no direction are of the mean.", "Branches are counted from the lowest at each wavevector.", "The phonons' mesh has 918 wavevectors, and a listed mode's share of the heat is that of all its equivalent wavevectors together. The modes nearest Γ also stand for the longer waves that the mesh misses, so their shares, and those of the lowest frequencies, depend on the mesh.", "Tunnelling between branches is in the conductivity, and is left out of the shares of the heat and of the medians.", "The grains' walls are taken to scatter every phonon. The values by axis within one grain include tunnelling.", "An element's sites are numbered in the order in which the structure lists them.", "The heat capacity and the diffusivity too are the vibrations' alone.", "Wavevectors q are in the reciprocal axes of the conventional cell.", "The values leave out spin–orbit coupling.", "The remaining notes are on the crystal's structure and ground state.", "The ground state's band edges weren't searched for again with spin–orbit coupling, so its gap with that may be too wide. The ground state's two gaps alone don't show whether spin–orbit coupling has inverted the bands.", "r²SCAN+rVV10 can choose the wrong magnetic order, or give one to a crystal that really has none."], "caution": "The crystal's structure or ground state is in some doubt; see the notes after the results.", "values": {"conductivity_W_per_m_K": 8.0, "conductivity_by_axis_W_per_m_K": {"a": 4.6, "b": 14, "c": 3.4}, "principal_conductivities_W_per_m_K": [0.8, 9.2, 14], "isotopically_pure_conductivity_W_per_m_K": 8.1, "conductivity_in_100_nm_grains_W_per_m_K": 5.3, "conductivity_by_axis_within_one_100_nm_grain_W_per_m_K": {"a": 2.8, "b": 9.7, "c": 2.1}, "frequency_below_which_heat_is_carried_in_100_nm_grains_cm-1": {"50%": 61, "90%": 110}, "percent_of_heat_by_the_lowest_three_branches_in_100_nm_grains": 54, "lattice_thermal_diffusivity_mm2_per_s": 4.3, "isochoric_heat_capacity_MJ_per_m3_K": 1.85, "heat_carriers": {"median_free_path_nm": 35, "median_speed_km_per_s": 2.1, "median_lifetime_ps": 15, "percent_of_heat_capacity_that_carries_half_the_heat": 3.3}, "heat_carriers_along_the_best_direction": {"median_speed_km_per_s": 1.9, "median_lifetime_ps": 13, "percent_of_heat_capacity_that_carries_half_the_heat": 2.9}, "heat_carriers_along_the_worst_direction": {"median_speed_km_per_s": 1.1, "median_lifetime_ps": 36, "percent_of_heat_capacity_that_carries_half_the_heat": 0.23}, "frequency_below_which_heat_is_carried_cm-1": {"50%": 51, "90%": 103}, "percent_of_heat_by_frequency_cm-1": {"0 to 20": 11, "20 to 40": 25, "40 to 60": 24, "60 to 80": 17, "80 to 100": 12, "100 to 120": 7, "over 120": 4}, "percent_of_heat_by_branch": {"1": 16, "2": 23, "3": 24, "4": 10, "5": 8, "6": 6, "7 to 27": 12}, "modes_that_carry_the_most_heat": [{"branch": 3, "at": "q = (0, 0, 1/9)", "equivalent_wavevectors": 2, "frequency_cm-1": 17, "speed_km_per_s": 3.9, "lifetime_ps": 120, "percent_of_heat": 1.7}, {"branch": 3, "at": "q = (1/3, 1/17, 0)", "equivalent_wavevectors": 4, "frequency_cm-1": 33, "speed_km_per_s": 3.8, "lifetime_ps": 49, "percent_of_heat": 1.6}, {"branch": 3, "at": "q = (1/3, 1/17, −1/9)", "equivalent_wavevectors": 4, "frequency_cm-1": 26, "speed_km_per_s": 3.7, "lifetime_ps": 54, "percent_of_heat": 1.5}, {"branch": 3, "at": "q = (1/3, 0, 0)", "equivalent_wavevectors": 2, "frequency_cm-1": 25, "speed_km_per_s": 3.9, "lifetime_ps": 65, "percent_of_heat": 1.4}, {"branch": 3, "at": "q = (0, 1/17, 1/9)", "equivalent_wavevectors": 4, "frequency_cm-1": 28, "speed_km_per_s": 4.0, "lifetime_ps": 46, "percent_of_heat": 1.4}, {"branch": 3, "at": "q = (0, 1/17, 0)", "equivalent_wavevectors": 2, "frequency_cm-1": 23, "speed_km_per_s": 4.1, "lifetime_ps": 75, "percent_of_heat": 1.4}, {"branch": 2, "at": "q = (1/3, 0, 0)", "equivalent_wavevectors": 2, "frequency_cm-1": 16, "speed_km_per_s": 2.3, "lifetime_ps": 140, "percent_of_heat": 1.1}, {"branch": 2, "at": "q = (0, 1/17, 1/9)", "equivalent_wavevectors": 4, "frequency_cm-1": 17, "speed_km_per_s": 2.4, "lifetime_ps": 86, "percent_of_heat": 0.9}], "heat_capacity_weighted_anharmonic_linewidth_percent_of_frequency": 1.3, "cubic_forces_at_classical_thermal_displacements_percent_of_harmonic": 25, "four_phonon_percent_of_heat_carrying_phonons_scattering": 11, "tunnelling_percent_of_conductivity": 1}, "structure": {"cell": {"a": 15.77, "b": 3.601, "c": 7.211, "beta": 104.14}, "sites": [["Mn", "4i", 0.3316, 0, 0.6649], ["Pt", "2a", 0, 0, 0], ["Se", "4i", 0.1641, 0, 0.0948], ["Se", "4i", 0.1696, 0, 0.5735], ["Se", "4i", 0.4939, 0, 0.7567]], "relaxed_in": "r²SCAN+rVV10", "starting_structure": "a calculated one from the Alexandria database"}, "ground_state": {"method": "r²SCAN+rVV10", "program": "dft", "energy_above_hull_meV_per_atom": 21, "magnetic_order": "antiferromagnetic"}, "notes_on_the_results": {"notes": ["The direction of the lowest principal value lies 34° from c.", "The conductivity would be 16% higher without four-phonon scattering, and 11% lower in the relaxation-time approximation.", "Our own correction for the longest sound waves, which phono3py's mesh samples poorly, gives 7% of the conductivity.", "By the fitted force constants, the lowest optical mode at Γ is 66 cm⁻¹, moving the atoms mostly along c, with 58% of its kinetic energy on Se (26% on Se2 and 20% on Se3), 31% on Pt and 11% on Mn; and the lowest mode of the waves that double the cell, at q = (1, 0, 1/2), is 18 cm⁻¹, with 60% of its kinetic energy on Se (21% on Se3 and 20% on Se2), 25% on Pt and 14% on Mn. Under 40 cm⁻¹ the fit can be off by tens of cm⁻¹, and can hide a weak instability. A mode can be low because its atoms are heavy, so these shares needn't show which atom is held most loosely.", "A separate calculation of its harmonic spectrum, by frozen waves, found no imaginary mode at its own wavevectors.", "The remaining notes are on the crystal's structure and ground state.", "Calculated moments can open a gap as narrow as this crystal's in one that is really a metal, as r²SCAN's do in TaSe₂, though a real gap may also be wider."]}, "run_times": {"this_property": ["Drawing of randomly displaced supercells: 2 s on 4 vCPUs (AMD EPYC).", "r²SCAN+rVV10 single point, 82 runs (spin-polarised): from 64 s (54 atoms, 14 k-points) to 4.4 min (90 atoms, 30 k-points) on 16 vCPUs (AMD EPYC), summing to 3.2 h.", "phono3py and FourPhonon, phonon Boltzmann transport with three-phonon scattering and randomly sampled four-phonon processes, after a fit of force constants to given forces (9 atoms, 918 three-phonon q-points): 4.8 min on 16 vCPUs (AMD EPYC).", "Together these used 52 vCPU-hours."]}}